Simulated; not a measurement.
{"formula": "Y2Ru5Ga9", "space_group": "I4/mmm", "property": "relaxed structure and formation energy", "method": {"name": "r²SCAN", "program": "dft", "known_error": "On alloys and other crystals with few anions or none in our tests, it missed measured formation enthalpies by 0.05 eV per atom and volumes by 1.5% on average. Its competing phases and elements may have used any of our builds. Put on one zero, their energies agreed within 0.13 meV per atom in nine of ten, but about one magnetic run in fifty ended in another state."}, "notes": ["A learned potential took the relaxation's first steps, and DFT finished it. No distortion of lower symmetry was looked for, except any that an order of spins or orbitals brings, so the crystal may be unstable against one.", "The hull is built from a list of measured and predicted phases of these elements, in the same method. Most of those were relaxed by a learned potential and then loosely by DFT, which in a few left the potential's cell as it was.", "In our tests the cohesive energies of 22 transition metals missed by 0.4 eV per atom on average, and a compound carries its elements' errors in proportion.", "The states at the Fermi level are averaged over about 0.1 eV.", "A label such as Ru1 counts that element's sites, in the structure's order.", "The formation energy is relative to hcp Y (ferromagnetic in r²SCAN, unlike the real metal; the moments lower that metal by about 40 meV per Y atom), hcp Ru and α-Ga.", "Our list of phases has no other structure of this formula, so none was compared."], "structure": {"cell": {"a": 6.128, "c": 13.409}, "sites": [["Y", "4c", 0, 0.5, 0], ["Ru", "2a", 0, 0, 0], ["Ru", "4d", 0, 0.5, 0.25], ["Ru", "4e", 0, 0, 0.3203], ["Ga", "2b", 0, 0, 0.5], ["Ga", "16m", 0.209, 0.209, 0.1493]], "relaxed_in": "r²SCAN", "before_relaxation": {"source": "a calculated one, made by putting other elements into a structure from the Materials Project or the Crystallography Open Database and relaxing it with the learned potential PET-OMat", "space_group": "I4/mmm", "cell": {"a": 6.18, "c": 13.605}, "sites": [["Y", "4c", 0, 0.5, 0], ["Ru", "2a", 0, 0, 0], ["Ru", "4d", 0, 0.5, 0.25], ["Ru", "4e", 0, 0, 0.3208], ["Ga", "2b", 0, 0, 0.5], ["Ga", "16m", 0.2097, 0.2097, 0.1487]]}}, "values": {"formation_energy_eV_per_atom": -0.569, "energy_above_hull_meV_per_atom": 0, "cohesive_energy_eV_per_atom": 4.65, "band_gap_eV": 0.0, "states_at_fermi_level_per_eV_per_atom": 0.18, "unenhanced_sommerfeld_coefficient_mJ_per_K2_per_mol_of_atoms": 0.43, "density_g_per_cm3": 8.64, "volume_Å3_per_atom": 15.74, "magnetic_order": "none", "dimensions_of_bonding": 3, "is_polar": false, "nearest_neighbours_Å": {"Ru–Ga": 2.41, "Y–Ga": 2.97}, "neighbours": {"Y": "10 Ga (8 at 2.97 and 2 at 3.06 Å) and 4 Ru (2 at 3.06 and 2 at 3.35 Å)", "Ru1": "8 Ga at 2.70 Å and 4 Y at 3.06 Å [cuboctahedron]", "Ru2": "8 Ga at 2.58 Å, 4 Ru at 3.21 Å and 2 Y at 3.35 Å", "Ru3": "9 Ga (1 at 2.41, 4 at 2.55 and 4 at 2.92 Å) and 4 Ru at 3.21 Å", "Ga1": "2 Ru at 2.41 Å (180° apart), 4 Y at 3.06 Å and 8 Ga at 3.22 Å", "Ga2": "5 Ru at 2.55 to 2.92 Å, 4 Ga (2 at 2.56, 1 at 2.79 and 1 at 3.22 Å) and 2 Y at 2.97 Å"}, "lowest_mixture_of_other_formulas": [{"formula": "Y8Ru11Ga21", "space_group": "C222", "share_of_atoms": 0.625, "formation_energy_eV_per_atom": -0.613, "structure_is_by_analogy": true}, {"formula": "RuGa2", "space_group": "Fddd", "share_of_atoms": 0.352, "formation_energy_eV_per_atom": -0.439, "structure_is_from": "the Materials Project"}, {"formula": "Ru", "share_of_atoms": 0.023}], "energy_above_that_mixture_meV_per_atom": -32}, "notes_on_the_results": {"notes": ["The relaxed crystal is itself among the listed phases, one built by analogy with a form of Sm₂Ru₅Ga₉.", "No lower state came from starting with parallel spins."]}, "run_times": {"relaxation_and_ground_state": ["The learned potential PET-MAD, first guess at the structure, which DFT may not use (16 atoms): 13 s on 4 vCPUs (Intel Xeon).", "r²SCAN single point, 5 runs (16 atoms): from 11 s (36 k-points, spin-polarised) to 15 s (392 k-points) on 4 vCPUs, summing to 64 s.", "r²SCAN relaxation (16 atoms, 147 k-points, 5 steps): 19 s on 4 vCPUs (Intel Xeon 6975P-C).", "r²SCAN single point with band energies (16 atoms, 200 k-points, bands at 99 k-points): 37 s on 4 vCPUs (Intel Xeon Platinum 8124M).", "Together these used 8.9 vCPU-minutes."]}}